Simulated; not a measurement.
{"formula": "WMoCo2P4", "space_group": "P-6m2", "property": "relaxed structure and formation energy", "method": {"name": "r²SCAN", "program": "dft", "known_error": "On compounds other than oxides and halides in our tests, it missed measured formation enthalpies by 0.06 eV per atom and volumes by 1.6% on average. Its competing phases and elements may have used any of our builds. Put on one zero, their energies agreed within 0.13 meV per atom in nine of ten, but about one magnetic run in fifty ended in another state."}, "notes": ["A learned potential took the relaxation's first steps, and DFT finished it. No distortion of lower symmetry was looked for, except any that an order of spins or orbitals brings, so the crystal may be unstable against one.", "The values with spin–orbit coupling rest on a further run, with no atom moved. All the others leave it out.", "The hull is built from a list of measured and predicted phases of these elements, in the same method. Most of those were relaxed by a learned potential and then loosely by DFT, which in a few left the potential's cell as it was.", "In our tests the cohesive energies of 22 transition metals missed by 0.4 eV per atom on average, and a compound carries its elements' errors in proportion.", "The states at the Fermi level are averaged over about 0.1 eV.", "A label such as P1 counts that element's sites, in the structure's order.", "Our list of phases has no other structure of this formula, so none was compared.", "r²SCAN puts the magnetic metals Cr, Fe and Co too low in energy beside many of their compounds, so one that has been made can seem unstable, most of all where that element is among its competing phases. In our tests, the formation energies of CoSb, Co₂P, Zr₂Co, HfCo₂, FeGe, FeSi and Cr₃Si lay about 0.1 to 0.2 eV per atom above measured ones, but those of Pt's alloys with Cr or Fe (CrPt₃, FePt, FePt₃ and Fe₃Pt) lay about as far below."], "structure": {"cell": {"a": 3.292, "c": 11.132}, "sites": [["W", "1a", 0, 0, 0], ["Mo", "1b", 0, 0, 0.5], ["Co", "2g", 0, 0, 0.2502], ["P", "2h", "1/3", "2/3", 0.1414], ["P", "2i", "2/3", "1/3", 0.3586]], "relaxed_in": "r²SCAN", "before_relaxation": {"source": "a calculated one from the Open Quantum Materials Database", "space_group": "P-6m2", "cell": {"a": 3.299, "c": 11.192}, "sites": [["W", "1a", 0, 0, 0], ["Mo", "1b", 0, 0, 0.5], ["Co", "2g", 0, 0, 0.2501], ["P", "2h", "1/3", "2/3", 0.1414], ["P", "2i", "2/3", "1/3", 0.3586]]}}, "values": {"formation_energy_eV_per_atom": -0.56, "energy_above_hull_meV_per_atom": 0, "cohesive_energy_eV_per_atom": 5.13, "band_gap_eV": 0.0, "states_at_fermi_level_per_eV_per_atom": 0.46, "unenhanced_sommerfeld_coefficient_mJ_per_K2_per_mol_of_atoms": 1.08, "density_g_per_cm3": 8.29, "volume_Å3_per_atom": 13.06, "magnetic_order": "none", "formation_energy_with_spin_orbit_eV_per_atom": -0.55, "band_gap_with_spin_orbit_eV": 0.0, "states_at_fermi_level_with_spin_orbit_per_eV_per_atom": 0.46, "dimensions_of_bonding": 3, "is_polar": false, "nearest_neighbours_Å": {"Co–P": 2.25, "Mo–P": 2.47, "W–P": 2.47}, "neighbours": {"W": "6 P at 2.47 Å, 2 Co at 2.79 Å and 6 W at 3.29 Å [WP₆ trigonal prism]", "Mo": "6 P at 2.47 Å, 2 Co at 2.78 Å and 6 Mo at 3.29 Å [MoP₆ trigonal prism]", "Co": "6 P at 2.25 Å, 1 Mo at 2.78 Å and 1 W at 2.79 Å [CoP₆ octahedron, angles 86 to 94°]", "P1": "3 Co at 2.25 Å and 3 W at 2.47 Å", "P2": "3 Co at 2.25 Å and 3 Mo at 2.47 Å"}, "shortest_distances_of_other_pairs_Å": {"Co–Co": 3.29}, "lowest_mixture_of_other_formulas": [{"formula": "MoCoP2", "space_group": "P6_3/mmc", "share_of_atoms": 0.5, "formation_energy_eV_per_atom": -0.62, "structure_is_from": "the Materials Project"}, {"formula": "WCoP2", "space_group": "P6_3/mmc", "share_of_atoms": 0.5, "formation_energy_eV_per_atom": -0.499, "structure_is_from": "OQMD"}], "energy_above_that_mixture_meV_per_atom": 0}, "notes_on_the_results": {"notes": ["Through its 6 P, W shares faces with 2 Co, edges with 6 W, and corners with 12 Co. Through its 6 P, Mo shares faces with 2 Co, edges with 6 Mo, and corners with 12 Co. Through its 6 P, Co shares faces with 1 W and 1 Mo, edges with 6 Co, and corners with 6 W and 6 Mo.", "The formation energy is relative to bcc W, bcc Mo, ferromagnetic fcc Co (lower in r²SCAN than its usual form) and black P (measured enthalpies usually start from red P or else from white P, which lies higher).", "No lower state came from starting with parallel or opposed spins."]}, "run_times": {"relaxation_and_ground_state": ["The learned potential PET-OMat, first guess at the structure, which DFT may not use (8 atoms): 7 s on 4 vCPUs (AMD EPYC).", "r²SCAN single point, 10 runs: from 8 s (8 atoms, 484 k-points, light settings) to 31 s (16 atoms, 242 k-points, spin-polarised, light settings) on 4 vCPUs (AMD EPYC), summing to 2.7 min.", "r²SCAN single point, 2 runs (16 atoms, 216 k-points, spin-polarised, light settings): 21 to 30 s each on 16 vCPUs (AMD EPYC).", "r²SCAN relaxation (8 atoms, 484 k-points, 6 steps): 17 s on 4 vCPUs (AMD EPYC).", "r²SCAN single point with band energies (8 atoms, 576 k-points, bands at 184 k-points): 19 s on 4 vCPUs (AMD EPYC).", "r²SCAN single point with density of states (8 atoms, 243 k-points, 1,944-point k-mesh for the density of states): 16 s on 4 vCPUs (AMD EPYC).", "r²SCAN+SOC single point with density of states (8 atoms, 243 k-points, 1,944-point k-mesh for the density of states): 16 s on 16 vCPUs (AMD EPYC).", "Together these used 32 vCPU-minutes."]}}